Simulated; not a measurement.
{"formula": "Hf5P6", "space_group": "C2/m", "property": "Bader charges", "method": {"name": "r²SCAN, with Bader's analysis of the density", "program": "our DFT code", "known_error": "In our tests on over 100 crystals, our DFT code's and VASP's mean charges of an element differed by 0.01 e in the median, and by about 0.3 e at most, in perchlorates, where our DFT code's match a calculation with all the electrons."}, "notes": ["A Bader charge is not an oxidation state: in a salt it's usually smaller, and in an alloy it also counts how the atoms share the space.", "Our own script averages the atoms' charges, and gives any maximum of the density on a bond between two like atoms of a non-metal or metalloid to those atoms.", "Electrons between the atoms, as in an electride, count as an atom's unless the density has a maximum there.", "The values leave out spin–orbit coupling."], "structure": {"cell": {"a": 6.372, "b": 11.036, "c": 6.376, "beta": 109.47}, "sites": [["Hf", "2a", 0, 0, 0], ["Hf", "4g", 0, 0.3346, 0], ["Hf", "4h", 0, 0.1661, 0.5], ["P", "4i", 0.2543, 0, 0.7452], ["P", "8j", 0.2463, 0.3361, 0.7465]], "relaxed_in": "r²SCAN", "starting_structure": "a calculated one from the Alexandria database"}, "values": {"mean_charges_e": {"Hf": 1.88, "P": -1.57}, "mean_basin_volumes_Å3": {"Hf": 13.0, "P": 24.4}}, "ground_state": {"method": "r²SCAN", "program": "our DFT code", "energy_above_hull_meV_per_atom": 25, "magnetic_order": "none"}, "run_times": {"this_property": ["Our DFT code, r²SCAN single point with Bader charges (11 atoms, 8×8×8 k-mesh): 21 s on 16 vCPUs (AMD EPYC)."]}}